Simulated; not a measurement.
{"formula": "Fr2NaAt", "space_group": "P4/mmm", "property": "band gap", "method": {"name": "HSE06, without phonons or spin–orbit coupling", "program": "dft", "known_error": "In our tests HSE06 closed several narrow gaps, of up to 0.3 eV, and an optical one of 0.75 eV. A zero can also be false where the real crystal has a lower symmetry."}, "notes": ["The calculation keeps the crystal's symmetry, so it could miss a gap that needs orbitals or charges to order, or atoms to pair.", "The remaining notes are on the crystal's structure and ground state.", "Nearly all the compounds of At and Fr from which the hull is built are copies of like elements' compounds, so a missing competing phase is likelier than usual.", "Spin–orbit coupling, left out unless a result names it, is strong in At. In our r²SCAN tests it raised four astatides' formation energies by 0.2 eV per At atom, lowered KAtF₄'s by as much, and narrowed the astatides' gaps by up to 0.9 eV."], "values": {"band_gap_eV": 0.0, "band_gap_with_spin_orbit_eV": null}, "structure": {"cell": {"a": 4.82, "c": 10.618}, "sites": [["Fr", "2g", 0, 0, 0.2855], ["Na", "1c", 0.5, 0.5, 0], ["At", "1d", 0.5, 0.5, 0.5]], "relaxed_in": "r²SCAN+rVV10", "starting_structure": "a guess, made by putting other elements into another crystal's structure, with its cell estimated from like compounds, by learned potentials and a fit to DFT's volumes"}, "ground_state": {"method": "r²SCAN+rVV10", "program": "dft", "energy_above_hull_meV_per_atom": 52, "band_gap_eV": 0.0, "band_gap_with_spin_orbit_eV": 0.0, "magnetic_order": "none"}, "notes_on_the_results": {"notes": ["HSE06 with spin–orbit coupling wasn't run, since so plain a metal would have no gap with it either."]}, "run_times": {"this_property": ["HSE06 single point (4 atoms, 64 k-points): 20 s on 16 vCPUs (Intel Xeon)."]}}